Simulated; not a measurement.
{"formula": "TlBaFe2Br8", "space_group": "P1", "property": "effective masses", "method": {"name": "r²SCAN+U+rVV10 without spin–orbit coupling or phonons, as the bare bands' conductivity masses, averaged over each edge's carriers at 300 K", "program": "The DFT code and BoltzTraP2 26.3.1"}, "notes": ["A carrier's mass is the harmonic mean over directions.", "The distance to the next band is the least at one k-point, among the states within 0.1 eV of the edge.", "The moments are held in their order, which a real crystal may have lost at 300 K. Another order, even of nearly the same energy, can halve or double a heavy mass.", "Values are capped at 50 mₑ. A heavier mass is only rough, and the interpolation's noise can make it far too light.", "These masses can depend strongly on the U, and with the same U two codes differed by a quarter in one of our tests. Real carriers in such a crystal may hop as small polarons, which are left out.", "The remaining notes are on the crystal's structure and ground state.", "In our tests on five chlorides and bromides, the gap in r²SCAN with a U was up to 1.5 eV too narrow.", "r²SCAN+U+rVV10 can choose the wrong magnetic order, or give one to a crystal that really has none.", "With a U, an order of the d orbitals can distort a crystal far more than it really does."], "caution": "Some of these results are doubtful; see the notes after them.", "values": {"electron_mass_mₑ": 29, "electron_masses_by_direction_mₑ": {"along b": 9.8, "along c": "over 50", "normal to the bc plane": "over 50"}, "electron_density_of_states_mass_mₑ": 14, "effective_density_of_conduction_states_at_300_K_per_cm3": 1.4e+21, "distance_to_the_next_conduction_band_of_its_spin_eV": 0.02, "hole_mass_mₑ": 20, "hole_masses_by_direction_mₑ": {"along a": 8.2, "normal to the ac plane": 37, "along c": "over 50"}, "hole_density_of_states_mass_mₑ": 9.6, "effective_density_of_valence_states_at_300_K_per_cm3": 7.5e+20, "distance_to_the_next_valence_band_of_its_spin_eV": 0.41}, "structure": {"cell": {"a": 6.308, "b": 6.527, "c": 11.121, "alpha": 88.38, "beta": 88.97, "gamma": 65.4}, "sites": [["Tl", "1a", 0, 0, 0], ["Ba", "1a", 0.0184, 0.9825, 0.5324], ["Fe", "1a", 0.31, 0.4681, 0.271], ["Fe", "1a", 0.5535, 0.6957, 0.7788], ["Br", "1a", 0.0671, 0.4704, 0.4387], ["Br", "1a", 0.127, 0.4582, 0.0941], ["Br", "1a", 0.1754, 0.6631, 0.7681], ["Br", "1a", 0.3464, 0.8131, 0.2819], ["Br", "1a", 0.5351, 0.9401, 0.5985], ["Br", "1a", 0.5466, 0.8942, 0.9591], ["Br", "1a", 0.6861, 0.1694, 0.2824], ["Br", "1a", 0.8473, 0.3098, 0.7562]], "relaxed_in": "r²SCAN+U+rVV10 (U = 2.5 eV on Fe)", "starting_structure": "a calculated one from the Alexandria database"}, "ground_state": {"method": "r²SCAN+U+rVV10", "program": "dft", "energy_above_hull_meV_per_atom": 59, "magnetic_order": "antiferromagnetic"}, "notes_on_the_results": {"notes": ["Electrons: 9.85 mₑ along b, 440 along c and 1200 normal to the bc plane, with a harmonic mean of 28.7. Their density-of-states mass, with all bands and valleys, is 14.4 mₑ. At the edge's own wavevector, the next band of its spin lies 0.07 eV higher. Among the states within 0.1 eV of the edge, that vertical distance falls to about 0.02 eV.", "Holes: 8.15 mₑ along a, 36.8 normal to the ac plane and 930 along c, with a harmonic mean of 19.9. Their density-of-states mass, with all bands and valleys, is 9.60 mₑ. At the edge's own wavevector, the next band of its spin lies 0.57 eV lower. Among the states within 0.1 eV of the edge, that vertical distance falls to about 0.41 eV.", "The magnetic cell is twice as large as the crystal's primitive cell. That folds the bands, so the next band can be the same one, brought from another wavevector.", "The remaining notes are on the crystal's structure and ground state.", "The crystal's relaxation began in space group C2/m with 12 atoms in the primitive cell, and didn't keep that symmetry."], "on_the_method": {"known_error": "We have no test on magnets or on bands as narrow as its electrons' and holes', whose masses depend strongly on the functional and the U, and whose real carriers often hop as small polarons."}}, "run_times": {"this_property": ["r²SCAN+U+rVV10 single point with band energies, 5 runs (24 atoms, 64 k-points, spin-polarised): from 2.7 min (bands at 1 k-point) to 12 min (bands at 320 k-points) on 16 vCPUs (Intel Xeon), summing to 30 min.", "BoltzTraP2, band interpolation and Boltzmann transport (24 atoms, 14 bands, 163 irreducible k-points): 4 s on 4 vCPUs (AMD EPYC).", "Together these used 8.0 vCPU-hours."]}}